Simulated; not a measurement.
{"formula": "Ga4AlSb5", "space_group": "R3m", "property": "point defect", "of": {"defect": "Si on Ga's site", "site": ["Ga", "3a", 0, 0, 0.6002]}, "method": {"name": "r²SCAN+rVV10 supercell at one k-point, searched from several starting structures in PBEsol, corrected for its size, and set against HSE06's band edges", "program": "VASP 6.6.1, with our DFT code for the band edges and the permittivity, and pydefect 0.10.1 for the correction", "known_error": "Twenty donors' levels were 0.15 eV from measured ones on average, but the seven deeper than 0.1 eV were 0.4 off and the worst 1.4; formation energies were 0.5 eV off for Schottky and Frenkel pairs, nearly all in halides, and a like calculation of neutral oxygen vacancies was 0.8 eV off."}, "notes": ["Charges from +1 to −1 were calculated, in a supercell of 70 atoms whose images lie 11.4 Å apart. There, at one mean-value k-point, away from Γ, VASP relaxed 13 defect structures with PBEsol, and then, with r²SCAN+rVV10, the best at each charge that the defect held. A relaxation stops, often at its first step in the second functional, once it is predicted to gain under 4 meV more in the first or 8 meV in the second, and that gain is counted. One that runs out of steps may have up to 50 meV left. The size correction (after Kumagai and Oba) uses a static permittivity of 15.0 to 15.2 by axis. Of three sites it is on the one that is lowest at a charge of +1, by 0.00 and 0.02 eV in PBEsol. Its other charges were started only there, and on another site its levels may differ. Of the four sites that Ga has, only three were calculated.", "Only the nearest neighbours are listed, so longer bonds may be left out.", "The remaining notes are on the crystal's structure and ground state.", "Without spin–orbit coupling, a narrow gap in r²SCAN+rVV10 of a compound of Sb, Te, Hg or Tl can be too wide as well as too narrow.", "With spin–orbit coupling a gap in r²SCAN+rVV10 is usually too narrow, so it needn't be nearer the real one than the gap without."], "structure": {"cell": {"a": 4.325, "c": 52.961}, "sites": [["Ga", "3a", 0, 0, 0], ["Ga", "3a", 0, 0, 0.2004], ["Ga", "3a", 0, 0, 0.3998], ["Ga", "3a", 0, 0, 0.6002], ["Al", "3a", 0, 0, 0.8], ["Sb", "3a", 0, 0, 0.0499], ["Sb", "3a", 0, 0, 0.2503], ["Sb", "3a", 0, 0, 0.4498], ["Sb", "3a", 0, 0, 0.6501], ["Sb", "3a", 0, 0, 0.8504]], "relaxed_in": "r²SCAN+rVV10", "starting_structure": "a guess, made by putting other elements into another crystal's structure, and relaxing or resizing it with learned potentials"}, "values": {"host_band_gap_eV": 0.96, "stable_charges": [1, 0], "transition_levels": [{"charges": "+1/0", "above_valence_band_eV": 0.96, "below_conduction_band_eV": 0.0, "kind": "shallow donor"}], "formation_energy_with_fermi_level_at_valence_band_top_eV": {"+1": 0.3, "0": 1.26, "-1": 2.61}, "formation_energy_with_fermi_level_in_mid_gap_eV": 0.78, "growth_for_these_energies": {"favours_the_defect": "most", "chemical_potentials_from_elements_at_0_K_eV": {"Si": 0.0, "Ga": -0.41}, "in_equilibrium_with": ["elemental Sb", "elemental Si", "solid GaSb from the Materials Project"]}}, "ground_state": {"method": "r²SCAN+rVV10", "program": "our DFT code", "energy_above_hull_meV_per_atom": 1, "magnetic_order": "none"}, "notes_on_the_results": {"notes": ["Aligned by the mean electrostatic potential, HSE06's valence-band top lies 0.15 eV below r²SCAN+rVV10's, and its conduction-band bottom 0.21 eV above r²SCAN+rVV10's, whose gap is 0.60 eV with the supercell's settings. These values leave out spin–orbit coupling, which narrows the ground state's gap by 0.21 eV. Unless it is said below, a deep level stays put while those edges move, so its depth changes by that edge's shift.", "The level (+1/0) is shallow: no deeper state of its electron was found by a search that began in PBEsol, and a hydrogen-like model with a calculated band mass of 0.078 free-electron masses binds it by under 0.01 eV. No negative state was found to be stable in the gap (though the crossing (+1/−1) lies only 0.19 eV inside the conduction band).", "At a charge of +1, it has 4 Sb at 2.61 to 2.64 Å, where Ga had 4 Sb at 2.65 Å.", "At a charge of −1 it or the atoms near it can rearrange, but the best such structure that was found misses being stable by 0.39 eV where it comes nearest: it has 3 Sb at 2.64 Å and 3 Ga at 3.13 to 3.20 Å, where Ga had 4 Sb at 2.65 Å (of which 1 Sb is now 3.99 Å away), and lies 1.7 Å off the site.", "At a charge of −1 the extra electrons spread widely from each of the search's usual starting structures that settled in PBEsol, whose conduction band lies too low. So four distorted starting structures were relaxed again at a k-point where that band lies 0.47 eV higher. The lowest structure that kept those electrons localised was relaxed in r²SCAN+rVV10 at the usual k-point, and kept them there too.", "These further numbers aren't settled. A state at a charge of 0 isn't counted, since some of the charge is in a band. If it is counted, then by r²SCAN+rVV10's own states, at +1, 0 and −1, (+1/0) lies 0.11 eV inside the conduction band. A carrier in a wide orbital is counted from its band edge there, and moves with it from r²SCAN to HSE06. The energy of so spread an electron depends on the cell. At its one k-point, the perfect crystal's lowest empty level lies 0.29 eV above the conduction-band bottom."]}, "run_times": {"this_property": ["Our DFT code, r²SCAN single point, 2 runs (10 atoms): 9 s (49 k-points) and 15 s (169 k-points) on 4 vCPUs (AMD EPYC).", "Our DFT code, r²SCAN single point with band energies, 3 runs (10 atoms, 100 k-points): from 14 s (bands at 7 k-points) to 27 s (bands at 55 k-points) on 4 vCPUs (AMD EPYC), summing to 57 s.", "Our DFT code, HSE06 single point with band energies (10 atoms, 64 k-points, bands at 2 k-points): 2.0 min on 16 vCPUs (AMD EPYC).", "Our DFT code, r²SCAN DFPT Γ-point phonons, permittivity and Born charges with their ground state (10 atoms, 169 k-points, further k-points of its own for the field's response): 4.4 min on 16 vCPUs (AMD EPYC).", "pydefect, finite-size charge corrections, 13 runs: 2 s each on 4 vCPUs (AMD EPYC), summing to 26 s.", "Its runs, timed or not, include those on the perfect crystal, and any on an element, but not those behind its hull of competing phases."]}}